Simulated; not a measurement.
{"formula": "MgRh2Ge", "space_group": "P4/mmm", "property": "plasma frequency and Fermi velocity", "method": {"name": "r²SCAN", "program": "The DFT code and BoltzTraP2 26.3.1", "known_error": "In our tests on 28 metals, its plasma frequencies missed the measured ones by 13% in the median and were mostly too high, most of all in the magnets Fe and FeSn, at 1.7 and 2.6 times the measured."}, "notes": ["BoltzTraP2 interpolated the bands from 15840 irreducible k-points. The sums over the Fermi surface are at 300 K, without spin–orbit coupling. The plasma frequency is Drude's, unscreened. All electrons are taken to have one mean free path λ, which isn't calculated. Correlations that make electrons heavier are left out."], "structure": {"cell": {"a": 4.215, "c": 3.132}, "sites": [["Mg", "1a", 0, 0, 0], ["Rh", "2e", 0, 0.5, 0.5], ["Ge", "1c", 0.5, 0.5, 0]], "relaxed_in": "r²SCAN", "starting_structure": "a calculated one from the Open Quantum Materials Database"}, "values": {"plasma_frequency_eV": 3.47, "rms_fermi_velocity_1e5_m_per_s": 3.83, "resistivity_times_mean_free_path_1e-16_ohm_m2": 21.2, "lowest_plasma_frequency_eV": 2.98, "highest_plasma_frequency_eV": 4.29, "resistivity_times_mean_free_path_along_best_axis_1e-16_ohm_m2": 13.4, "resistivity_times_mean_free_path_along_worst_axis_1e-16_ohm_m2": 29.9}, "ground_state": {"method": "r²SCAN", "program": "dft", "energy_above_hull_meV_per_atom": 21, "magnetic_order": "none"}, "notes_on_the_results": {"notes": ["The plasma frequency is 2.98 eV in the ab plane and 4.29 along c, with a root mean square of 3.47. On their own k-mesh, these sums have 0.44 states per eV and atom at the Fermi level.", "The resistivity times λ is 29.9 × 10⁻¹⁶ Ω m² in the ab plane and 13.4 along c, with a harmonic mean of 21.2.", "The remaining notes are on the crystal's structure and ground state.", "The crystal lies 21 meV per atom above another structure of this formula, one from the Materials Project in space group Fm-3m."]}, "run_times": {"this_property": ["r²SCAN single point with band energies, 8 runs (4 atoms, 784 k-points): from 9 s (bands at 135 k-points) to 16 s (bands at 822 k-points) on 4 vCPUs (AMD EPYC), summing to 91 s.", "r²SCAN single point with band energies, 10 runs (4 atoms, 784 k-points): from 8 s (bands at 2,160 k-points) to 13 s (bands at 2,640 k-points) on 16 vCPUs (AMD EPYC), summing to 99 s.", "BoltzTraP2, band interpolation and Boltzmann transport, 4 runs (4 atoms, 5 bands): from 13 s (135 irreducible k-points) to 42 s (2,160 irreducible k-points) on 4 vCPUs (AMD EPYC), summing to 81 s.", "BoltzTraP2, band interpolation and Boltzmann transport, 2 runs (4 atoms, 5 bands): 2.7 min (5,848 irreducible k-points) and 21 min (15,840 irreducible k-points) on 32 vCPUs.", "Together these used 13 vCPU-hours."]}}